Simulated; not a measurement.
{"formula": "Zr6CuAg", "space_group": "I4/mmm", "property": "optical response and colour of a metal", "method": {"name": "r²SCAN", "program": "dft", "known_error": "In our tests on 21 metals, its reflectance near 633 nm missed the measured one by 4 percentage points in the median, but by 19 to 28 in copper, TiN and AuAl₂, and in an earlier test by 38 in VN."}, "notes": ["The spectrum is that of independent particles, without local fields or spin–orbit coupling. The free electrons' damping isn't calculated, but taken as 0.1 eV. The transitions between bands are smeared by 0.1 eV, and their lifetimes, which would smooth peaks and dips, are left out.", "A reflectance is a flat surface's at normal incidence, and the colour is that of its mirror reflection in daylight. They and ε are means over polarisations. The film is free-standing and has that mean ε, and the sunlight is AM1.5G. The sphere is far smaller than the wavelength, and a value for a range is a mean over photon energy.", "The lowest plasmon is taken as the first energy at which ε₁ rises through zero with an ε₂ under 2, or under 5 if that zero is sharp. The strongest peak of energy loss can lie far higher. Over 8 eV ε₁ often grazes zero, so the plasmon can be many eV wide, and another zero could have counted. Its energy hasn't been tested against measurement."], "structure": {"cell": {"a": 4.524, "c": 16.411}, "sites": [["Zr", "4e", 0, 0, 0.2502], ["Zr", "8g", 0, 0.5, 0.1148], ["Cu", "2a", 0, 0, 0], ["Ag", "2b", 0, 0, 0.5]], "relaxed_in": "r²SCAN", "starting_structure": "a calculated one from the Alexandria database"}, "values": {"unscreened_plasma_energy_of_free_electrons_eV": 3.32, "least_unscreened_plasma_energy_over_polarisations_eV": 2.82, "polarisation_of_plasmon_and_onset": "across c", "lowest_plasmon_eV": 15.83, "interband_onset_eV": null, "reflectance_percent": {"450 nm": 54, "550 nm": 61, "633 nm": 66, "650 nm": 66}, "permittivity_at_633_nm": {"ε1": -10, "ε2": 23}, "interband_ε2": {"0.5 eV": 85, "0.75 eV": 56, "1 eV": 54, "1.25 eV": 42, "1.5 eV": 34, "2 eV": 22, "3 eV": 13, "5 eV": 8.6}, "plasmonic_quality_−ε1/ε2_at_633_nm": 0.44, "colour_CIELAB": {"L*": 83, "a*": 1, "b*": 6, "C*": 7}, "sunlight_absorbed_by_an_opaque_piece_percent": 36, "daylight_through_a_10_nm_film_percent": 23, "width_of_hyperbolic_range_eV": 0.0, "absorption_of_a_small_sphere_in_water_um2_per_um3": {"400 to 700 nm": 16, "700 to 1350 nm": 3.7}, "mean_interband_ε2_from_800_to_2500_nm": 51}, "ground_state": {"method": "r²SCAN", "program": "dft", "energy_above_hull_meV_per_atom": 40, "magnetic_order": "none"}, "notes_on_the_results": {"notes": ["The free electrons' plasma energy is 3.32 eV (3.5 across c and 2.8 along c). The plasmon is given for light polarised across c, where the crystal conducts best. That polarisation's ε₁ first rises through zero at 0.81 eV, but with an ε₂ of 52 that is too damped to count as a plasmon. The lowest zero that is sharp, or has little loss, is the plasmon at 15.83 eV.", "For light polarised across c, the ε₂ of the transitions between bands is already over 1 at 0.3 eV, the lowest energy that is looked at, so no onset is given. A clear window, in which it stays under 1 just above the plasmon, is looked for only where the plasmon lies under 5 eV.", "The absorption of a small sphere of it in water has no strong, clear peak between 0.5 and 5 eV, but rises to 62 μm² per μm³ by 5 eV. The sphere's plasmon needs ε₁ near −3.5 and a small ε₂.", "From 0.81 eV to 0.97 eV, ε₁ is negative for one polarisation and positive for another. But to count as hyperbolic it has to be larger in size than ε₂ in both, and no such range is 0.05 eV wide. Within that stretch it comes nearest at 0.88 eV, where ε is 1.7 + 52i across c and −4.8 + 64i along c."]}, "run_times": {"this_property": ["r²SCAN single point with independent-particle optics (8 atoms, 400 k-points, 200-point k-mesh for the optics, 135 bands, k·p interpolation between the k-points): 70 s on 4 vCPUs (AMD EPYC)."]}}